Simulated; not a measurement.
{"formula": "Sr2Pd9Sn4", "space_group": "P-3m1", "property": "optical response and colour of a metal", "method": {"name": "r²SCAN", "program": "dft", "known_error": "In our tests on 21 metals, its reflectance near 633 nm missed the measured one by 4 percentage points in the median, but by 19 to 28 in copper, TiN and AuAl₂, and in an earlier test by 38 in VN."}, "notes": ["The spectrum is that of independent particles, without local fields or spin–orbit coupling. The free electrons' damping isn't calculated, but taken as 0.1 eV. The transitions between bands are smeared by 0.1 eV, and their lifetimes, which would smooth peaks and dips, are left out.", "A reflectance is a flat surface's at normal incidence, and the colour is that of its mirror reflection in daylight. They and ε are means over polarisations. The film is free-standing and has that mean ε, and the sunlight is AM1.5G. The sphere is far smaller than the wavelength, and a value for a range is a mean over photon energy.", "The lowest plasmon is taken as the first energy at which ε₁ rises through zero with an ε₂ under 2, or under 5 if that zero is sharp. The strongest peak of energy loss can lie far higher. Over 8 eV ε₁ often grazes zero, so the plasmon can be many eV wide, and another zero could have counted. Its energy hasn't been tested against measurement."], "values": {"unscreened_plasma_energy_of_free_electrons_eV": 4.99, "least_unscreened_plasma_energy_over_polarisations_eV": 3.25, "polarisation_of_plasmon_and_onset": "across c", "lowest_plasmon_eV": 11.46, "interband_onset_eV": null, "reflectance_percent": {"450 nm": 43, "550 nm": 52, "633 nm": 63, "650 nm": 65}, "permittivity_at_633_nm": {"ε1": -6.9, "ε2": 9.1}, "interband_ε2": {"0.5 eV": 73, "0.75 eV": 28, "1 eV": 19, "1.25 eV": 14, "1.5 eV": 12, "2 eV": 8.5, "3 eV": 6.8, "5 eV": 4.9}, "plasmonic_quality_−ε1/ε2_at_633_nm": 0.76, "colour_CIELAB": {"L*": 78, "a*": 4, "b*": 10, "C*": 11}, "sunlight_absorbed_by_an_opaque_piece_percent": 35, "daylight_through_a_10_nm_film_percent": 44, "width_of_hyperbolic_range_eV": 0.0, "absorption_of_a_small_sphere_in_water_um2_per_um3": {"400 to 700 nm": 31, "700 to 1350 nm": 5.2}, "mean_interband_ε2_from_800_to_2500_nm": 24}, "structure": {"cell": {"a": 4.517, "c": 17.334}, "sites": [["Sr", "2d", "1/3", "2/3", 0.256], ["Pd", "1a", 0, 0, 0], ["Pd", "2c", 0, 0, 0.1534], ["Pd", "2c", 0, 0, 0.3741], ["Pd", "2d", "1/3", "2/3", 0.0611], ["Pd", "2d", "1/3", "2/3", 0.4485], ["Sn", "2d", "1/3", "2/3", 0.6001], ["Sn", "2d", "1/3", "2/3", 0.8984]], "relaxed_in": "r²SCAN", "starting_structure": "a calculated one from the Alexandria database"}, "ground_state": {"method": "r²SCAN", "program": "dft", "energy_above_hull_meV_per_atom": 87, "magnetic_order": "none"}, "notes_on_the_results": {"notes": ["The free electrons' plasma energy is 4.99 eV (5.7 across c and 3.2 along c). The plasmon is given for light polarised across c, where the crystal conducts best. That polarisation's ε₁ first rises through zero at 3.85 eV, but with an ε₂ of 6.0 that is too damped to count as a plasmon. The lowest zero that is sharp, or has little loss, is the plasmon at 11.46 eV.", "For light polarised across c, the ε₂ of the transitions between bands is already over 1 at 0.3 eV, the lowest energy that is looked at, so no onset is given. A clear window, in which it stays under 1 just above the plasmon, is looked for only where the plasmon lies under 5 eV.", "At 633 nm, depending on the polarisation, it reflects 66% across c and 57% along c, a contrast of 9 points.", "The absorption of a small sphere of it in water has no strong, clear peak between 0.5 and 5 eV, but rises to 73 μm² per μm³ by 5 eV. The sphere's plasmon needs ε₁ near −3.5 and a small ε₂.", "From 4.30 eV to 5.77 eV, ε₁ is negative for one polarisation and positive for another, and that is the widest of several such stretches. But to count as hyperbolic it has to be larger in size than ε₂ in both, and no such range is 0.05 eV wide. Within that stretch it comes nearest at 5.16 eV, where ε is −0.99 + 4.8i across c and 1.7 + 4.7i along c."]}, "run_times": {"this_property": ["r²SCAN single point with independent-particle optics (15 atoms, 225 k-points, 265 bands, k·p interpolation between the k-points): 5.1 min on 4 vCPUs (Intel Xeon)."]}}